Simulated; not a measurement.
{"formula": "MgSc2O4", "space_group": "Fd-3m", "property": "Seebeck coefficient against doping and temperature", "of": {"carriers": "holes"}, "method": {"name": "Boltzmann equation at a constant relaxation time, on r²SCAN's bands with spin–orbit coupling", "program": "The DFT code and BoltzTraP2 26.3.1", "known_error": "In our only tests with gaps over 1 eV in r²SCAN, on three oxides and TiCoSb, whose gaps reach 2.2 eV, it fell short of all 14 measured coefficients, typically by a third."}, "notes": ["BoltzTraP2 interpolated the bands from 55 k-points that symmetry leaves distinct, and misses further points near the edges by about 2 meV.", "Each mass is that of one parabolic band with as many holes and the same conductivity or Seebeck coefficient.", "While one sign of carrier conducts, the coefficient depends on how the relaxation time changes with energy, and not on its length. The second set of values has scattering in proportion to the density of states, which in doped crystals missed measurements by more, nearly always falling short, and sometimes had the wrong sign.", "Doping only moves the Fermi level in the static crystal's bands, which is crude at 10²¹ per cm³. Phonon drag and polarons are left out, and whether the crystal can be so doped or so heated isn't calculated.", "The remaining notes are on the crystal's structure and ground state.", "The gap in r²SCAN is typically 20 to 30% too narrow, by our tests."], "caution": "Some of these results are doubtful; see the notes after them.", "structure": {"origin_choice": 2, "cell": {"a": 8.746}, "sites": [["Mg", "8a", 0.125, 0.125, 0.125], ["Sc", "16d", 0.5, 0.5, 0.5], ["O", "32e", 0.2588, 0.2588, 0.2588]], "relaxed_in": "r²SCAN", "starting_structure": "a calculated one from the Alexandria database"}, "values": {"net_doping_per_cm3": [1e+18, 1e+19, 1e+20, 1e+21], "seebeck_coefficient_microvolt_per_K": {"300 K": [739, 541, 346, 169], "600 K": [839, 641, 443, 251], "900 K": [882, 684, 486, 289]}, "seebeck_coefficient_with_scattering_by_density_of_states_microvolt_per_K": {"300 K": [652, 454, 263, 104], "600 K": [768, 570, 373, 189], "900 K": [833, 635, 437, 246]}, "conductivity_over_relaxation_time_1e18_per_ohm_m_s": {"300 K": [0.0092, 0.092, 0.92, 9.0], "600 K": [0.0081, 0.081, 0.81, 7.9], "900 K": [0.0071, 0.071, 0.71, 7.0]}, "fermi_level_below_the_valence_band_top_eV": {"300 K": [-0.15, -0.09, -0.03, 0.05], "600 K": [-0.37, -0.25, -0.13, 0.0], "900 K": [-0.61, -0.43, -0.25, -0.07]}, "conductivity_mass_in_electron_masses": {"300 K": [3.1, 3.1, 3.1, 3.1], "600 K": [3.5, 3.5, 3.5, 3.6], "900 K": [4.0, 4.0, 4.0, 4.0]}, "seebeck_mass_in_electron_masses": {"300 K": [6.7, 6.7, 6.8, 7.3], "600 K": [7.3, 7.3, 7.3, 7.4], "900 K": [6.8, 6.8, 6.8, 6.7]}, "highest_power_factor_over_relaxation_time_1e10_W_per_m_K2_s": {"300 K": 26, "600 K": 50, "900 K": 58}, "doping_at_that_power_factor_per_cm3": {"300 K": 1e+21, "600 K": 1e+21, "900 K": 1e+21}, "seebeck_coefficient_at_that_power_factor_microvolt_per_K": {"300 K": 169, "600 K": 251, "900 K": 289}, "gap_of_these_bands_eV": 4.44}, "ground_state": {"method": "r²SCAN", "program": "dft", "energy_above_hull_meV_per_atom": 45, "magnetic_order": "none"}, "notes_on_the_results": {"notes": ["The bands have a gap of 4.44 eV, against a gap of 4.46 eV without spin–orbit coupling.", "Within 0.3 eV of their top, the valence bands have maxima at Γ (one valley, shared by 2 bands), at Γ (one valley, 0.04 eV lower) and at L (4 valleys, 0.21 eV lower). Valleys with a barrier of under 15 meV between them count as one.", "The highest power factor is sought among the dopings of 10¹⁷ to 10²¹ per cm³ that give the coefficient the carriers' own sign, and leave the Fermi level within 0.5 eV of the gap. At 300, 600 and 900 K it is still rising at one of those limits."]}, "run_times": {"this_property": ["r²SCAN+SOC single point with band energies, 3 runs (14 atoms, 4×4×4 k-mesh): from 7 s (bands at 16 k-points) to 13 s (bands at 53 k-points) on 16 vCPUs (AMD EPYC), summing to 27 s.", "BoltzTraP2, band interpolation and Boltzmann transport (14 atoms, 12 bands, 55 irreducible k-points): 7 s on 4 vCPUs (AMD EPYC).", "BoltzTraP2, band interpolation and search for valleys (14 atoms, 12 bands, 55 irreducible k-points): 3 s on 4 vCPUs (AMD EPYC).", "Together these used 7.9 vCPU-minutes."]}}